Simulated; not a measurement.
{"formula": "Nb2Mn3Ir", "space_group": "C2", "property": "Bader charges", "method": {"name": "r²SCAN, with Bader's analysis of the density", "program": "our DFT code", "known_error": "In our tests on over 100 crystals, our DFT code's and VASP's mean charges of an element differed by 0.01 e in the median, and by about 0.3 e at most, in perchlorates, where our DFT code's match a calculation with all the electrons."}, "notes": ["A Bader charge is not an oxidation state: in a salt it's usually smaller, and in an alloy it also counts how the atoms share the space.", "Our own script averages the atoms' charges, and gives any maximum of the density on a bond between two like atoms of a non-metal or metalloid to those atoms.", "Electrons between the atoms, as in an electride, count as an atom's unless the density has a maximum there.", "The values leave out spin–orbit coupling.", "The remaining notes are on the crystal's structure and ground state.", "A non-collinear magnetic order, of which none was calculated, may be lower.", "r²SCAN can give a metal moments that are too large, or that the real one lacks, and can choose the wrong order.", "r²SCAN's large moments on Mn made several metals' volumes over 5% too large in our tests."], "values": {"mean_charges_e": {"Nb": 0.9, "Mn": 0.04, "Ir": -1.94}, "mean_basin_volumes_Å3": {"Nb": 15.5, "Mn": 12.6, "Ir": 21.2}}, "structure": {"cell": {"a": 8.683, "b": 4.967, "c": 5.067, "beta": 124.52}, "sites": [["Nb", "4c", 0.1226, 0, 0.3719], ["Mn", "2a", 0, 0.507, 0], ["Mn", "4c", 0.2438, 0.2713, 0.0005], ["Ir", "2b", 0, 0.5237, 0.5]], "relaxed_in": "r²SCAN", "starting_structure": "a calculated one from the Alexandria database"}, "ground_state": {"method": "r²SCAN", "program": "our DFT code", "energy_above_hull_meV_per_atom": 29, "magnetic_order": "antiferromagnetic"}, "notes_on_the_results": {"notes": ["The remaining notes are on the crystal's structure and ground state.", "The crystal's relaxation began in space group C2/m with 6 atoms in the primitive cell, and didn't keep that symmetry.", "Another structure of this formula, one from Alexandria in space group P6_3/mmc, lies 24 meV per atom below the crystal.", "The starting and relaxed structures are both distorted forms of one more symmetric crystal, but about different axes of it. The given structure, and any values by direction, are those of one domain of that distortion. A mixture of domains, or warmth, could average the distortion out."]}, "run_times": {"this_property": ["Our DFT code, r²SCAN single point with Bader charges (12 atoms, 500 k-points, spin-polarised): 3.2 min on 16 vCPUs (Intel Xeon)."]}}